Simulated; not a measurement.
{"formula": "Ti2FeRh5B2", "space_group": "P4/mbm", "property": "surface energy and work function", "of": {"face": "(1 0 0)", "terminations": ["Ti, with Rh at 0.36 Å beneath it as cut", "B, with Rh at 0.49 Å beneath it as cut"]}, "method": {"name": "r²SCAN on a slab", "program": "dft"}, "notes": ["The cut breaks 21.8 Ti–Rh (2.72 to 2.89 Å), 14.6 Rh–Rh (2.68 to 2.93 Å), 10.9 Ti–B (2.56 to 2.79 Å), 7.3 Fe–Rh (2.56 Å) and 7.3 Rh–B (2.15 Å) bonds per nm², for the two new faces together.", "The slab's two sides differ, so its energy and stress are their means, and any pair of numbers is in the order of the terminations.", "The slab is bare and stoichiometric. A learned potential (PET-OMat) chose its cut and starting positions, from which r²SCAN relaxed it, with its middle held.", "The remaining notes are on the crystal's structure and ground state.", "r²SCAN puts the magnetic metals Cr, Fe and Co too low in energy beside many of their compounds, so one that has been made can seem unstable, most of all where that element is among its competing phases.", "r²SCAN can give a metal moments that are too large, or that the real one lacks, and can choose the wrong order."], "caution": "Some of these results are doubtful; see the notes after them.", "structure": {"cell": {"a": 9.123, "c": 3.013}, "sites": [["Ti", "4g", 0.176, 0.676, 0], ["Fe", "2a", 0, 0, 0], ["Rh", "2c", 0, 0.5, 0.5], ["Rh", "8j", 0.0718, 0.2153, 0.5], ["B", "4g", 0.3747, 0.8747, 0]], "relaxed_in": "r²SCAN", "starting_structure": "a calculated one from the Materials Project", "slab": {"atoms": 40, "thickness_A": 18.2, "surface_cell": {"a": 3.01, "b": 9.12, "gamma": 90.0}}}, "values": {"mean_surface_energy_J_per_m2": null, "work_function_eV": null}, "ground_state": {"method": "r²SCAN", "program": "dft", "energy_above_hull_meV_per_atom": 63, "magnetic_order": "ferromagnetic"}, "notes_on_the_results": {"notes": ["The slab, or the cell that it's set against, may not have kept the crystal's state of spins and orbitals. So its figures are unreliable, and none is given as a value."], "on_the_method": {"known_error": "None applies, since it gives no value."}}, "run_times": {"this_property": ["The learned potential PET-OMat, first guess at the structure, which DFT may not use (20 atoms): 8 s on 4 vCPUs (AMD EPYC).", "The learned potential PET-OMat, screening and relaxations of candidate slabs, 5 runs: from 40 s (at most 96 atoms, 1 face) to 2.1 min (at most 96 atoms, 7 faces) on 16 vCPUs (AMD EPYC), summing to 6.5 min.", "r²SCAN relaxation in a fixed cell, 6 runs (spin-polarised, cell with vacuum): from 2.9 min (40 atoms, 48 k-points, 6 steps) to 29 min (60 atoms, 24 k-points, 5 steps) on 16 vCPUs, summing to 73 min.", "r²SCAN single point, 9 runs (spin-polarised): from 2.7 min (40 atoms, 108 k-points, cell with vacuum) to 12 min (60 atoms, 54 k-points, cell with vacuum) on 16 vCPUs, summing to 52 min.", "Together these used 35 vCPU-hours.", "These runs were for 6 cuts of its faces together."]}}